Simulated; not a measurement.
{"formula": "La2Ir5Ge3", "space_group": "Ibam", "property": "Bader charges", "method": {"name": "r²SCAN, with Bader's analysis of the density", "program": "our DFT code", "known_error": "In our tests on over 100 crystals, our DFT code's and VASP's mean charges of an element differed by 0.01 e in the median, and by about 0.3 e at most, in perchlorates, where our DFT code's match a calculation with all the electrons."}, "notes": ["Sites are numbered by element in the order of the structure's list, and are given only where an element's atoms differ by 0.05 e or more.", "A Bader charge is not an oxidation state: in a salt it's usually smaller, and in an alloy it also counts how the atoms share the space.", "Our own script averages the atoms' charges, and gives any maximum of the density on a bond between two like atoms of a non-metal or metalloid to those atoms.", "Electrons between the atoms, as in an electride, count as an atom's unless the density has a maximum there.", "The values leave out spin–orbit coupling."], "structure": {"cell": {"a": 9.902, "b": 12.89, "c": 5.877}, "sites": [["La", "8j", 0.2341, 0.3647, 0], ["Ir", "4a", 0, 0, 0.25], ["Ir", "8g", 0, 0.2207, 0.25], ["Ir", "8j", 0.1135, 0.6279, 0], ["Ge", "4b", 0.5, 0, 0.25], ["Ge", "8j", 0.1415, 0.1086, 0]], "relaxed_in": "r²SCAN", "starting_structure": "a calculated one from the Alexandria database"}, "values": {"mean_charges_e": {"La": 1.65, "Ir": -0.86, "Ge": 0.33}, "charges_of_unlike_sites_e": {"Ir1": -0.78, "Ir2": -0.74, "Ir3": -1.01}, "mean_basin_volumes_Å3": {"La": 20.0, "Ir": 20.9, "Ge": 14.4}}, "ground_state": {"method": "r²SCAN", "program": "our DFT code", "energy_above_hull_meV_per_atom": 51, "magnetic_order": "none"}, "run_times": {"this_property": ["Our DFT code, r²SCAN single point with Bader charges (20 atoms, 288 k-points): 32 s on 16 vCPUs (Intel Xeon)."]}}